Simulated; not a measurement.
{"formula": "Ni12CuB5", "space_group": "Immm", "property": "electric field gradients and quadrupole couplings", "method": {"name": "r²SCAN", "program": "our DFT code", "known_error": "In our tests on 74 crystals, 83 quadrupole couplings of various elements lay typically 10% from the measured ones, and within 25% four times in five, though small ones can be far off."}, "notes": ["The gradients are for atoms at rest. Vzz is the tensor's principal value of largest size. A coupling is the size of eQVzz/h, for the isotope's tabulated quadrupole moment Q (Stone, IAEA, INDC(NDS)-0833, 2021). A site's number counts its element's sites in the structure's order."], "caution": "Some of these results are doubtful; see the notes after them.", "values": {"sites": {"Ni1": {"Vzz_1e21_V_per_m2": 2.94, "asymmetry": 0.32, "isotope": "61Ni", "quadrupole_coupling_size_MHz": 11.5, "highest_NQR_line_MHz": 5.86}, "Ni2": {"Vzz_1e21_V_per_m2": 3.15, "asymmetry": 0.91, "isotope": "61Ni", "quadrupole_coupling_size_MHz": 12.3, "highest_NQR_line_MHz": 6.96}, "Ni3": {"Vzz_1e21_V_per_m2": 3.43, "asymmetry": 0.58, "isotope": "61Ni", "quadrupole_coupling_size_MHz": 13.4, "highest_NQR_line_MHz": 7.08}, "Cu": {"Vzz_1e21_V_per_m2": -1.21, "asymmetry": 0.55, "Vzz_axis": "along c", "isotope": "63Cu", "quadrupole_coupling_size_MHz": 6.46, "highest_NQR_line_MHz": 3.39}, "B1": {"Vzz_1e21_V_per_m2": -0.78, "asymmetry": 0.38, "isotope": "11B", "quadrupole_coupling_size_MHz": 0.764, "highest_NQR_line_MHz": 0.391}, "B2": {"Vzz_1e21_V_per_m2": 0.78, "asymmetry": 0.87, "isotope": "11B", "quadrupole_coupling_size_MHz": 0.764, "highest_NQR_line_MHz": 0.428}, "B3": {"Vzz_1e21_V_per_m2": 0.58, "asymmetry": 0.26, "isotope": "11B", "quadrupole_coupling_size_MHz": 0.565, "highest_NQR_line_MHz": 0.286}}}, "structure": {"cell": {"a": 6.61, "b": 6.631, "c": 7.435}, "sites": [["Ni", "8l", 0, 0.1874, 0.2733], ["Ni", "8m", 0.3095, 0, 0.1775], ["Ni", "8n", 0.2166, 0.3168, 0], ["Cu", "2a", 0, 0, 0], ["B", "2c", 0.5, 0.5, 0], ["B", "4h", 0, 0.3484, 0.5], ["B", "4j", 0.5, 0, 0.3801]], "relaxed_in": "r²SCAN", "starting_structure": "a calculated one from the Alexandria database"}, "ground_state": {"method": "r²SCAN", "program": "our DFT code", "energy_above_hull_meV_per_atom": 50, "magnetic_order": "none"}, "notes_on_the_results": {"notes": ["By Löwdin's projections, Cu's d orbitals hold 9.75 electrons, and dxy + dx²−y² − (dxz + dyz)/2 − dz² is +0.02, with z along the axis of Vzz. These counts move charge from anions to cations, so they compare only between sites with like neighbours, and to about 0.03 electron. A positive imbalance makes Vzz more positive, but uneven p orbitals, which aren't counted, often outweigh it.", "The gradient at Ni1, Ni2 and Ni3 is less sure than the known error says. In our repeats of gradients over 0.3 × 10²¹ V/m² that passed our other checks, our DFT code's and VASP's sizes differed by over a quarter at 17 of 48 sites of Ni and 12 of 44 of Ir, against 4% of all others.", "At Ni1, Ni2, Ni3, B1, B2 and B3, a coarser mesh of k-points may change the gradient by up to a quarter, or by 0.04 × 10²¹ V/m² where it is small.", "Where the asymmetry is near 1, Vzz's sign and axis say little."]}, "run_times": {"this_property": ["Our DFT code, r²SCAN single point with electric field gradients, 2 runs (18 atoms): 39 s (576 k-points) and 62 s (11×11×11 k-mesh) on 16 vCPUs (Intel Xeon).", "Our DFT code, r²SCAN single point (18 atoms, 576 k-points): 91 s on 16 vCPUs (Intel Xeon).", "Together these used 51 vCPU-minutes."]}}